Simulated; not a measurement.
{"formula": "W2RhPt2", "space_group": "C2/m", "property": "orbital make-up of the electronic states", "method": {"name": "r²SCAN, with Löwdin's projections of the states", "program": "our DFT code", "known_error": "In our tests on 61 crystals, our DFT code and VASP agreed within 0.05 eV on a centre and 1 point on a share nine times in ten, but another choice of orbitals often changes a share by 10 to 60% of itself, and typically moves a centre by 0.1 eV, or by 0.3 for an early metal's d and 0.7 for a metal's p."}, "notes": ["Our DFT code projects the states on free atoms' orbitals, made orthogonal by Löwdin's method, and our own script averages over energy, so counts and shares are approximate.", "A shell's centre is the mean energy of the middle 80% of its filled states, over all its element's atoms, and its marks are the means around their 10% and 90% points. Its count includes its share of the bonds, so a formally empty shell has one too.", "Energies are from the Fermi level, and states are counted down to −12 eV, or −17 for W 5d. A shell may have gaps between its marks, so its centre is a mean and needn't be a level. Weight in a distant band can pull a mark far out, and the centre too.", "Densities of states are of both spins, and are converged to about 5%, except beside narrow peaks and in dips. Those at the Fermi level are averaged over about 0.1 eV, so beside a steep edge they take in its tail.", "The rest of the states lies in shells that aren't named, such as most elements' outer s, or in no orbital, as between the atoms. Most metals' empty p shells aren't projected on, so their neighbours' counts and shares take in part of that weight.", "These states are calculated without spin–orbit coupling, which would split Pt 5d and W 5d."], "structure": {"cell": {"a": 9.184, "b": 2.728, "c": 6.825, "beta": 118.52}, "sites": [["W", "4i", 0.1995, 0, 0.7972], ["Rh", "2a", 0, 0, 0], ["Pt", "4i", 0.4039, 0, 0.6073]], "relaxed_in": "r²SCAN", "starting_structure": "a calculated one from the Alexandria database"}, "values": {"filled_shells": {"W 5d": {"electrons_per_atom": 4.9, "centre_eV": -3.12, "lower_mark_eV": -6.2, "upper_mark_eV": -0.6}, "Rh 4d": {"electrons_per_atom": 8.2, "centre_eV": -3.04, "lower_mark_eV": -5.6, "upper_mark_eV": -0.7}, "Pt 5d": {"electrons_per_atom": 8.8, "centre_eV": -4.3, "lower_mark_eV": -6.6, "upper_mark_eV": -1.7}}, "states_at_the_fermi_level_per_eV_per_atom": 0.7, "mean_states_per_eV_per_atom_in_ranges_from_the_fermi_level": {"−1.5 to 0 eV": 0.79, "−0.3 to 0 eV": 0.77, "0 to 0.3 eV": 0.69, "0 to 1.5 eV": 0.67}, "shares_at_the_fermi_level_percent": {"W 5d": 46, "Rh 4d": 24, "Pt 5d": 19, "the rest": 11}, "states_at_the_fermi_level_per_eV_per_atom_of_its_element": {"W 5d": 0.81, "Rh 4d": 0.83, "Pt 5d": 0.33}}, "ground_state": {"method": "r²SCAN", "program": "our DFT code", "energy_above_hull_meV_per_atom": 100, "magnetic_order": "none"}, "notes_on_the_results": {"notes": ["Within 1.5 eV of the Fermi level the density of states, per eV and atom and averaged over about 0.1 eV, is highest (0.93) at −0.65 eV. Within 1.5 eV of the Fermi level it is lowest (0.48) at +1.00 eV."]}, "run_times": {"this_property": ["Our DFT code, r²SCAN single point with density of states (5 atoms, 14×14×14 k-mesh, 26×26×26 k-mesh for the density of states): 75 s on 16 vCPUs (AMD EPYC)."]}}